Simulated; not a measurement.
{"formula": "TaCoAu2", "space_group": "P4mm", "property": "altermagnetism and spin splitting", "method": {"name": "r²SCAN", "program": "dft", "known_error": "Its classing of a given order agreed with a second analysis for all 137 antiferromagnets in our tests, so it is as sure as the calculated order and structure."}, "notes": ["In the calculated order, spins are opposed in all of the Co–Co pairs at 3.22 Å and in none at 4.55 Å. The real crystal's pattern can be another.", "The values leave out spin–orbit coupling.", "The remaining notes are on the crystal's structure and ground state.", "r²SCAN puts the magnetic metals Cr, Fe and Co too low in energy beside many of their compounds, so one that has been made can seem unstable, most of all where that element is among its competing phases.", "r²SCAN can give a metal moments that are too large, or that the real one lacks, and can choose the wrong order."], "structure": {"cell": {"a": 3.215, "c": 6.188}, "sites": [["Ta", "1a", 0, 0, 0], ["Co", "1b", 0.5, 0.5, 0.2128], ["Au", "1a", 0, 0, 0.4545], ["Au", "1b", 0.5, 0.5, 0.7328]], "relaxed_in": "r²SCAN", "starting_structure": "a calculated one from the Alexandria database"}, "values": {"is_altermagnet": false, "largest_spin_moment_within_a_sphere_μB": 1.79}, "ground_state": {"method": "r²SCAN", "program": "dft", "energy_above_hull_meV_per_atom": 89, "magnetic_order": "antiferromagnetic"}, "notes_on_the_results": {"notes": ["It isn't an altermagnet, since a translation takes one spin's atoms to the other's, which makes the two spins' bands the same at every k-point. None of the orders that were searched is one."]}}